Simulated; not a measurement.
{"material": "amorphous C₃₈B₃₄Si₂₈ at 2.035 g/cm³", "family": "covalent amorphous films", "design": {"base": "Si", "second": "C", "second_percent": 38, "third": "B", "third_percent": 34, "fourth": null, "fourth_percent": 0, "packing": 78}, "nominal_atomic_percent": {"B": 34.0, "C": 38.0, "Si": 28.0}, "method": "One cell of this glass, which learned potentials quenched from the melt and DFT then relaxed. One cell's values scatter about the glass's. Springs hindered gas molecules from forming while it was hot, and where there is Si they also hinder any O from bonding to C or H. The density is an input. So fast a quench leaves far more dangling bonds than a real film has, and the composition may really crystallise or unmix. VASP then calculated the cells in r²SCAN+rVV10 at one k-point, without spin. A cell counts as relaxed if no force is over 0.15 eV/Å. A learned potential proposes how the ions follow a strain or a field, and directions in which it slides are pinned. That can leave one cell's modulus a fifth too high. The moduli are Voigt's averages, an upper bound. Neighbours are counted within 0.4 Å of the sum of their covalent radii but not across four-membered rings, and their means are over the atoms other than hydrogen. The mean bond length averages each kind of bond's median, and leaves out bonds to hydrogen. The formation energy is from the elements' crystals and molecules, whose runs had their own cutoff and k-meshes, with no correction. The electrons' responses are plain r²SCAN's. The spectrum is of independent electrons on a finer mesh, with the empty bands raised by HSE06's shift. The index is at 633 nm, from ε∞ in a finite field, with that spectrum's dispersion. A defect's absorption can pull a cell's index below √ε∞.", "check_against_measurements": {"summary": "Against measurements on deposited films, at their measured densities, this method's mean error, and its root-mean-square error in a change, were: Young's modulus 15% high and 31% (9 cases, and 4 with no value); index 31% high and 76% (10 cases, and 7 with no value); dielectric constant κ 4% low and 23% (13 cases, and 1 with no value). Over amorphous materials of all sorts, they were 1% high and 2% for 50 bond lengths, and 1% high and 13% for 53 coordination numbers. The index did no better than predicting no change. No formation energy or thermal conductivity was compared.", "properties": {"Young's modulus": {"bar": "missed, with an error in a change of 31%, against a bar of 22% and 143% for predicting no change", "least_change_taken_as_resolved": "37%"}, "dielectric constant κ": {"bar": "missed, with an error in a change of 23%, against a bar of 15% and 40% for predicting no change", "least_change_taken_as_resolved": "27%"}, "mean bond length": {"bar": "missed, with an error in a change of 2.7% among films, against a bar of 2% and 22% for predicting no change", "least_change_taken_as_resolved": "4%"}, "mean coordination number": {"bar": "missed, with an error in a change of 13% (15% among films), against a bar of 10% and 69% for predicting no change", "least_change_taken_as_resolved": "17%"}}, "failed": {"refractive index": "an error in a change of 76%, against a bar of 3.5% and 18% for predicting no change"}}, "doubts": ["Its gap in r²SCAN is under 0.25 eV on the spectrum's finer mesh, and defect levels often inflate such a cell's ε∞, which here is 9.7."], "atoms_in_the_cell": {"B": 34, "C": 38, "Si": 28}, "density_g_per_cm3": 2.035, "youngs_modulus_gpa": 155.156, "mean_coordination": 3.74, "mean_bond_length_angstrom": 1.826, "formation_energy_ev_per_atom": 0.388, "pressure_gpa": -7.462, "static_dielectric_constant": 13.835, "refractive_index": 2.476, "bulk_modulus_gpa": 91.823, "shear_modulus_gpa": 63.673, "electronic_dielectric_constant": 9.658, "hse06_gap_between_levels_at_gamma_ev": 0.449, "failures": [], "structure_from_the_learned_potential": {"cubic_cell_side_angstrom": 10.953, "positions_angstrom": {"B": [[1.966, 7.214, 7.464], [6.125, 0.396, 9.907], [5.59, 4.757, 6.24], [6.362, 6.235, 6.22], [9.481, 8.734, 10.329], [5.731, 9.078, 8.729], [8.17, 10.372, 8.197], [5.723, 6.246, 8.932], [1.411, 2.262, 9.441], [9.388, 8.665, 3.653], [6.739, 2.83, 6.012], [6.187, 10.621, 3.627], [5.123, 5.309, 7.717], [9.368, 6.296, 0.841], [8.952, 6.136, 3.645], [0.481, 1.546, 1.531], [10.598, 4.72, 5.32], [5.94, 0.876, 7.94], [6.512, 9.964, 1.167], [6.382, 1.575, 1.327], [9.07, 9.27, 0.971], [7.919, 2.875, 10.814], [7.725, 0.379, 4.05], [2.115, 9.947, 7.845], [10.325, 7.347, 5.838], [1.779, 4.187, 9.121], [7.361, 0.356, 6.026], [6.694, 1.267, 2.982], [3.78, 0.932, 9.223], [0.452, 6.568, 10.191], [9.159, 2.1, 6.783], [0.311, 4.035, 6.886], [5.581, 5.823, 2.27], [4.013, 9.269, 8.37]], "C": [[7.894, 4.792, 3.42], [9.721, 5.99, 5.189], [6.308, 0.331, 0.466], [10.904, 0.482, 4.555], [0.636, 10.41, 7.409], [6.309, 7.633, 9.286], [2.663, 8.438, 8.04], [9.014, 9.043, 8.791], [3.351, 10.65, 8.467], [10.556, 3.619, 4.189], [6.213, 1.393, 6.467], [0.313, 7.279, 7.244], [10.648, 2.493, 6.899], [7.141, 7.476, 6.525], [7.944, 1.757, 3.668], [8.723, 0.386, 6.88], [6.656, 3.0, 0.647], [5.723, 9.575, 2.59], [9.797, 8.748, 5.25], [8.16, 7.636, 3.633], [8.216, 3.28, 6.16], [6.051, 4.777, 9.195], [6.577, 10.445, 8.582], [9.939, 9.385, 2.346], [7.948, 5.8, 0.327], [0.545, 5.119, 9.701], [5.265, 1.556, 9.195], [7.081, 10.219, 4.9], [0.123, 3.029, 1.158], [2.647, 1.568, 10.166], [5.609, 3.641, 5.201], [8.945, 3.28, 9.953], [7.579, 8.793, 0.923], [10.113, 6.057, 2.271], [10.2, 7.365, 10.93], [1.903, 4.001, 7.38], [5.447, 7.096, 1.489], [8.751, 5.844, 8.215]], "Si": [[0.028, 7.81, 1.686], [5.396, 3.254, 10.077], [0.831, 1.3, 7.757], [2.009, 3.215, 1.863], [0.415, 2.172, 5.093], [4.717, 2.024, 5.45], [10.747, 0.138, 2.851], [8.365, 5.236, 6.453], [3.042, 5.44, 7.587], [6.857, 8.092, 2.497], [7.11, 4.654, 1.613], [2.229, 9.138, 0.879], [10.613, 5.656, 8.058], [10.925, 4.327, 2.508], [6.143, 5.114, 4.142], [6.801, 7.317, 0.097], [8.674, 3.313, 4.247], [4.439, 8.68, 1.637], [1.685, 8.185, 9.704], [3.037, 3.376, 10.601], [10.749, 3.448, 10.312], [10.832, 8.893, 8.257], [2.453, 2.427, 6.368], [10.279, 10.44, 5.962], [7.909, 7.566, 8.214], [7.862, 8.508, 5.233], [7.985, 4.862, 9.58], [1.924, 0.611, 0.608]]}}, "structure_relaxed_by_dft": {"cubic_cell_side_angstrom": 10.953, "positions_angstrom": {"B": [[2.046, 7.241, 7.319], [6.165, 0.39, 9.888], [4.95, 5.007, 6.056], [6.005, 6.255, 6.575], [9.532, 8.754, 10.294], [5.763, 9.114, 8.72], [8.215, 10.403, 8.169], [5.738, 6.293, 8.841], [1.437, 2.17, 9.502], [9.37, 8.674, 3.647], [6.685, 2.941, 6.037], [6.299, 10.463, 3.628], [5.214, 5.235, 7.74], [9.374, 6.301, 0.83], [8.958, 6.138, 3.642], [0.435, 1.518, 1.522], [10.633, 4.753, 5.337], [5.986, 0.882, 7.955], [6.542, 9.929, 1.086], [6.416, 1.534, 1.302], [9.097, 9.267, 0.918], [7.929, 2.837, 10.785], [7.633, 0.388, 4.138], [2.154, 9.952, 7.852], [10.362, 7.38, 5.817], [1.772, 4.167, 9.087], [7.34, 0.372, 6.054], [6.866, 1.219, 2.896], [3.829, 0.909, 9.196], [0.483, 6.566, 10.219], [9.12, 2.175, 6.835], [0.371, 4.023, 6.843], [5.547, 5.766, 2.208], [4.064, 9.304, 8.345]], "C": [[7.834, 4.828, 3.42], [9.778, 6.031, 5.164], [6.315, 0.3, 0.437], [10.903, 0.502, 4.581], [0.652, 10.413, 7.399], [6.361, 7.654, 9.236], [2.696, 8.412, 8.077], [9.064, 9.061, 8.738], [3.379, 10.67, 8.387], [10.5, 3.627, 4.214], [6.2, 1.457, 6.482], [0.391, 7.299, 7.161], [10.62, 2.523, 6.962], [7.226, 7.152, 6.496], [7.938, 1.758, 3.767], [8.715, 0.46, 6.895], [6.669, 2.983, 0.632], [5.691, 9.503, 2.628], [9.751, 8.765, 5.268], [8.158, 7.628, 3.605], [8.151, 3.405, 6.197], [6.082, 4.774, 9.122], [6.64, 10.473, 8.546], [9.948, 9.384, 2.343], [7.96, 5.79, 0.325], [0.613, 5.117, 9.679], [5.292, 1.561, 9.189], [7.026, 10.157, 4.997], [0.048, 3.017, 1.166], [2.718, 1.519, 10.179], [5.505, 3.682, 5.209], [8.963, 3.257, 9.923], [7.585, 8.793, 0.894], [10.105, 6.067, 2.271], [10.202, 7.355, 10.931], [1.93, 4.048, 7.462], [5.459, 7.067, 1.436], [8.872, 5.851, 8.247]], "Si": [[0.035, 7.807, 1.69], [5.424, 3.268, 10.049], [0.809, 1.28, 7.767], [1.946, 3.185, 1.843], [0.383, 2.205, 5.112], [4.645, 2.196, 5.774], [10.772, 0.122, 2.879], [8.453, 5.406, 6.46], [3.175, 5.473, 7.053], [6.868, 8.054, 2.448], [7.106, 4.633, 1.593], [2.196, 9.098, 0.888], [10.712, 5.702, 8.04], [10.873, 4.321, 2.516], [5.991, 5.048, 4.061], [6.828, 7.308, 0.045], [8.613, 3.367, 4.294], [4.399, 8.58, 1.776], [1.692, 8.152, 9.703], [3.02, 3.347, 10.626], [10.767, 3.415, 10.31], [10.89, 8.884, 8.235], [2.369, 2.481, 6.455], [10.245, 10.473, 5.978], [7.982, 7.541, 8.237], [7.846, 8.39, 5.246], [8.009, 4.857, 9.566], [1.858, 0.568, 0.564]]}}, "run_times": ["melt and quenches on learned NEPs in LAMMPS, and an anneal on PET-MAD-S 1.6, 6 runs (100 atoms): 2,612 to 4,372 s each on 4 vCPUs (AMD EPYC, Intel Xeon).", "r²SCAN+rVV10 relaxation in VASP, 6 runs (100 atoms): 511 to 1,125 s each on 16 vCPUs (AMD EPYC, Intel Xeon).", "r²SCAN response to a field in VASP, 4 runs (100 atoms): 898 to 2,786 s each on 16 vCPUs (AMD EPYC, Intel Xeon).", "a step, with no result: 5,563 s on 16 vCPUs (Intel Xeon).", "r²SCAN+rVV10 force constants in VASP, 4 runs (100 atoms): 370 to 1,082 s each on 16 vCPUs (AMD EPYC, Intel Xeon).", "r²SCAN+rVV10 elastic constants in VASP, 6 runs (100 atoms): 654 to 1,457 s each on 16 vCPUs (AMD EPYC, Intel Xeon).", "HSE06 levels in VASP, 4 runs (100 atoms): 70 to 105 s each on 16 vCPUs (AMD EPYC, Intel Xeon).", "r²SCAN optical spectrum in VASP, 4 runs (100 atoms): 336 to 419 s each on 16 vCPUs (AMD EPYC, Intel Xeon)."]}